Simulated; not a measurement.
{"formula": "La6CuAg5", "space_group": "Cmmm", "property": "Bader charges", "method": {"name": "r²SCAN, with Bader's analysis of the density", "program": "our DFT code", "known_error": "In our tests on over 100 crystals, our DFT code's and VASP's mean charges of an element differed by 0.01 e in the median, and by about 0.3 e at most, in perchlorates, where our DFT code's match a calculation with all the electrons."}, "notes": ["Sites are numbered by element in the order of the structure's list, and are given only where an element's atoms differ by 0.05 e or more.", "A Bader charge is not an oxidation state: in a salt it's usually smaller, and in an alloy it also counts how the atoms share the space.", "Our own script averages the atoms' charges, and gives any maximum of the density on a bond between two like atoms of a non-metal or metalloid to those atoms.", "Electrons between the atoms, as in an electride, count as an atom's unless the density has a maximum there."], "structure": {"cell": {"a": 5.351, "b": 16.078, "c": 7.582}, "sites": [["La", "4k", 0, 0, 0.2395], ["La", "8n", 0, 0.3383, 0.2466], ["Cu", "2b", 0.5, 0, 0], ["Ag", "2c", 0.5, 0, 0.5], ["Ag", "4i", 0, 0.1721, 0], ["Ag", "4j", 0, 0.1695, 0.5]], "relaxed_in": "r²SCAN", "starting_structure": "a calculated one from the Alexandria database"}, "values": {"mean_charges_e": {"La": 1.3, "Cu": -1.3, "Ag": -1.3}, "charges_of_unlike_sites_e": {"Ag1": -1.34, "Ag2": -1.31, "Ag3": -1.27}, "mean_basin_volumes_Å3": {"La": 24.8, "Cu": 26.5, "Ag": 30.1}}, "ground_state": {"method": "r²SCAN", "program": "our DFT code", "energy_above_hull_meV_per_atom": 21, "magnetic_order": "none"}, "run_times": {"this_property": ["Our DFT code, r²SCAN single point with Bader charges (12 atoms, 270 k-points): 19 s on 16 vCPUs (AMD EPYC)."]}}